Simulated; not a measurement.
{"formula": "Ir5InGa4", "space_group": "P4/mmm", "property": "electric field gradients and quadrupole couplings", "method": {"name": "r²SCAN", "program": "dft", "known_error": "These runs use's own PAW data, which differ from the ground state's."}, "notes": ["The gradients are for atoms at rest. Vzz is the tensor's principal value of largest size. A coupling is the size of eQVzz/h, for the isotope's tabulated quadrupole moment Q (Stone, IAEA, INDC(NDS)-0833, 2021). A site's number counts its element's sites in the structure's order.", "Spin–orbit coupling is left out, which can move the gradients at and beside Ir and In. In our tests it moved some heavy elements' by next to nothing, and Bi's in Bi₂Se₃ by over half."], "caution": "Some of these results are doubtful; see the notes after them.", "values": {"sites": {"Ir1": {"Vzz_1e21_V_per_m2": 1.49, "asymmetry": 0.0, "Vzz_axis": "along c", "isotope": "191Ir", "quadrupole_coupling_size_MHz": 29.4, "highest_NQR_line_MHz": 14.7}, "Ir2": {"Vzz_1e21_V_per_m2": 2.17, "asymmetry": 0.0, "Vzz_axis": "along c", "isotope": "191Ir", "quadrupole_coupling_size_MHz": 42.9, "highest_NQR_line_MHz": 21.4}, "Ir3": {"Vzz_1e21_V_per_m2": 6.68, "asymmetry": 0.0, "Vzz_axis": "along c", "isotope": "191Ir", "quadrupole_coupling_size_MHz": 132, "highest_NQR_line_MHz": 65.9}, "In": {"Vzz_1e21_V_per_m2": -5.66, "asymmetry": 0.0, "isotope": "115In", "quadrupole_coupling_size_MHz": 106, "highest_NQR_line_MHz": 17.6}, "Ga1": {"Vzz_1e21_V_per_m2": -0.23, "asymmetry": 0.0, "isotope": "69Ga", "quadrupole_coupling_size_MHz": 0.941, "highest_NQR_line_MHz": 0.471}, "Ga2": {"Vzz_1e21_V_per_m2": -0.44, "asymmetry": 0.0, "isotope": "69Ga", "quadrupole_coupling_size_MHz": 1.81, "highest_NQR_line_MHz": 0.904}}}, "structure": {"cell": {"a": 2.999, "c": 16.063}, "sites": [["Ir", "1a", 0, 0, 0], ["Ir", "2g", 0, 0, 0.1889], ["Ir", "2g", 0, 0, 0.3789], ["In", "1d", 0.5, 0.5, 0.5], ["Ga", "2h", 0.5, 0.5, 0.096], ["Ga", "2h", 0.5, 0.5, 0.2893]], "relaxed_in": "r²SCAN", "starting_structure": "a calculated one from the Alexandria database"}, "ground_state": {"method": "r²SCAN", "program": "dft", "energy_above_hull_meV_per_atom": 7, "magnetic_order": "none"}, "notes_on_the_results": {"notes": ["At Ir1, a coarser mesh of k-points changes the gradient by 10%.", "At Ir2, a coarser mesh of k-points changes the gradient by 10%.", "At Ir3, a coarser mesh of k-points changes the gradient by 6%.", "By Löwdin's projections in the DFT code, Ir1's d orbitals hold 8.15 electrons, and dxy + dx²−y² − (dxz + dyz)/2 − dz² is −0.01, with z along the axis of Vzz; Ir2's d orbitals hold 8.15 electrons, and dxy + dx²−y² − (dxz + dyz)/2 − dz² is −0.02, with z along the axis of Vzz; Ir3's d orbitals hold 8.19 electrons, and dxy + dx²−y² − (dxz + dyz)/2 − dz² is −0.09, with z along the axis of Vzz. These counts move charge from anions to cations, so they compare only between sites with like neighbours, and to about 0.03 electron. A positive imbalance makes Vzz more positive, but uneven p orbitals, which aren't counted, often outweigh it.", "The gradient at Ir1, Ir2 and Ir3 is less sure than the known error says.", "At In, Ga1 and Ga2, a coarser mesh of k-points may change the gradient by up to a quarter, or by 0.04 × 10²¹ V/m² where it is small."]}, "run_times": {"this_property": ["r²SCAN single point with electric field gradients (10 atoms, 2,888 k-points): 94 s on 4 vCPUs (Intel Xeon).", "r²SCAN single point with electric field gradients on a coarser k-mesh as a check (10 atoms, 1,350 k-points): 30 s on 4 vCPUs (Intel Xeon).", "r²SCAN single point (10 atoms, 576 k-points): 25 s on 4 vCPUs (AMD EPYC).", "Together these used 9.9 vCPU-minutes."]}}